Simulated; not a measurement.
{"formula": "AgBi2Se3Cl", "space_group": "P2_1/m", "property": "point defect", "of": {"defect": "Ag on Bi's site", "site": ["Bi", "2e", 0.1912, 0.25, 0.9329]}, "method": {"name": "HSE06 supercell at one k-point, with the atoms held where r²SCAN+rVV10 left them after a search in PBEsol, and corrected for its size", "program": "VASP 6.6.1, with our DFT code for the band gap and the permittivities, and pydefect 0.10.1 for the correction"}, "notes": ["Charges from 0 to −4 were calculated, in a supercell of 56 atoms whose images lie 11.5 Å apart. There, at one mean-value k-point, away from Γ, VASP relaxed 16 defect structures with PBEsol, and then, with r²SCAN+rVV10, the best at each charge that the defect held. A relaxation stops, often at its first step in the second functional, once it is predicted to gain under 4 meV more in the first or 8 meV in the second, and that gain is counted. One that runs out of steps may have up to 50 meV left. The size correction (after Kumagai and Oba) uses a static permittivity of 21 to 115 by axis. Of two sites it is on the one that is lowest at a charge of −2, by 0.22 eV in PBEsol. Its other charges were started only there, and on another site its levels may differ.", "Where Ag has a partly filled d or f shell, its levels are less sure, since its structures and spins come from semilocal functionals, and a hybrid too can misplace such a shell.", "Each charge's spin was chosen at a k-point that splits degenerate levels, and in PBEsol unless another came close there, so a higher one may be the true one. Only the nearest neighbours are listed, so longer bonds may be left out.", "The remaining notes are on the crystal's structure and ground state.", "r²SCAN+rVV10 puts Cu's and Ag's filled d levels too high, so such a compound's gap is typically 0.6 to 1.1 eV too narrow, and can close.", "With spin–orbit coupling a gap in r²SCAN+rVV10 is usually too narrow, so it needn't be nearer the real one than the gap without."], "caution": "Some of these results are doubtful; see the notes after them.", "values": {"host_band_gap_eV": 1.1, "stable_charges": [0, -1, -2], "further_charges_may_be_stable": true, "transition_levels": [{"charges": "0/-1", "above_valence_band_eV": null, "below_conduction_band_eV": null}, {"charges": "-1/-2", "above_valence_band_eV": null, "below_conduction_band_eV": null}]}, "structure": {"cell": {"a": 8.025, "b": 4.105, "c": 11.145, "beta": 104.13}, "sites": [["Ag", "2e", 0.0488, 0.25, 0.4136], ["Bi", "2e", 0.1912, 0.25, 0.9329], ["Bi", "2e", 0.5334, 0.25, 0.3425], ["Se", "2e", 0.0458, 0.25, 0.151], ["Se", "2e", 0.2024, 0.25, 0.6649], ["Se", "2e", 0.69, 0.25, 0.5884], ["Cl", "2e", 0.5948, 0.25, 0.9021]], "relaxed_in": "r²SCAN+rVV10", "starting_structure": "a measured one from the Crystallography Open Database"}, "ground_state": {"method": "r²SCAN+rVV10", "program": "our DFT code", "energy_above_hull_meV_per_atom": 0, "magnetic_order": "none"}, "notes_on_the_results": {"notes": ["VASP then ran HSE06 on two of the defect's structures and on the perfect cell, with the atoms held. Those are the states that were stable in r²SCAN or might become so, with any other spin that lay lowest in PBEsol but that neither of the two could hold, and the hybrid hasn't tested any other charge. The valence-band top is the perfect cell's highest level, moved by r²SCAN's step from its k-point to the true top, and the gap of 1.1 eV is HSE06's by our DFT code. These values leave out spin–orbit coupling, which narrows the ground state's gap by 0.23 eV.", "A carrier is widely spread in the hybrid. In so small a cell its exchange with itself and the size correction then make its level too deep, so that isn't settled. In our tests such acceptors came out 0.15 to 0.35 eV deeper than measured.", "As the Fermi level rises through the gap, the defect's charge goes from 0 to −1, then −2. (0/−1) isn't settled: at a charge of 0, a further hole may well be held like the one before it, but this method can't show by how much. (−1/−2) isn't settled, and came out 0.21 eV above the valence-band top and 0.90 eV below the conduction-band bottom. It isn't known whether the defect can turn positive.", "Counting from the valence-band top, the study from r²SCAN+rVV10's energies, in the same gap, has (0/−1) shallow, under 0.01 eV from the valence-band top by a hydrogen-like model; (−1/−2) shallow, under 0.01 eV from the valence-band top by a hydrogen-like model.", "At a charge of −2, it has 4 Se at 2.71 to 2.99 Å and 3 Cl at 3.02 to 3.51 Å, where Bi had 4 Se at 2.80 to 3.01 Å and 3 Cl at 3.00 to 3.34 Å. At a charge of −1, with one unpaired electron and 42% of the atoms' spin on two Se and one Ag, it has 4 Se at 2.63 to 2.88 Å and 2 Cl at 3.11 to 3.15 Å, where Bi had 4 Se at 2.80 to 3.01 Å and 3 Cl at 3.00 to 3.34 Å (of which 1 Cl is now 3.65 Å away), and lies 0.3 Å off the site.", "At a charge of −1 a carrier has a wide orbital, which in so small a cell gains up to 0.09 eV too much by exchange with itself, so it may be bound that much less."], "on_the_method": {"known_error": "This sort of defect wasn't checked systematically, but donors' levels deeper than 0.1 eV were 0.3 eV from measured ones on average, and anion vacancies' 0.5 eV."}}, "run_times": {"this_property": ["Our DFT code, r²SCAN single point (14 atoms, 30 k-points): 15 s on 4 vCPUs (AMD EPYC).", "Our DFT code, r²SCAN single point (14 atoms, 120 k-points): 10 s on 16 vCPUs (AMD EPYC).", "Our DFT code, r²SCAN single point with band energies, 2 runs (14 atoms, 70 k-points): 16 s (bands at 79 k-points) and 20 s (bands at 134 k-points) on 16 vCPUs (AMD EPYC).", "Our DFT code, r²SCAN single point with band energies, 3 runs (14 atoms, 70 k-points): from 20 s (bands at 5 k-points) to 22 s (bands at 10 k-points) on 4 vCPUs (AMD EPYC), summing to 63 s.", "Our DFT code, HSE06 single point with band energies (14 atoms, 48 k-points, bands at 6 k-points): 5.1 min on 16 vCPUs (AMD EPYC).", "Our DFT code, HSE06 single point (14 atoms, 48 k-points): 3.6 min on 16 vCPUs (AMD EPYC).", "Our DFT code, r²SCAN single point with band energies (14 atoms, 70 k-points, bands at 4 k-points): 19 s on 4 vCPUs (AMD EPYC).", "Our DFT code, r²SCAN DFPT Γ-point phonons, permittivity and Born charges with their ground state (14 atoms, 70 k-points, 270-point k-mesh for the density and further k-points of its own for the field's response): 5.3 min on 16 vCPUs (AMD EPYC).", "Our DFT code, r²SCAN DFPT Γ-point phonons with their ground state (14 atoms, 240 k-points): 2.6 min on 16 vCPUs (AMD EPYC).", "pydefect, finite-size charge corrections, 16 runs: 2 to 4 s each on 4 vCPUs, summing to 46 s.", "Its runs, timed or not, include those on the perfect crystal, and the semilocal search for the defect's structures."]}}